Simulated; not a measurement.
{"formula": "CuRuO3F", "space_group": "P-1", "property": "band gap and magnetic moments under pressure", "method": {"name": "r²SCAN, from cells of slightly less and more volume with the shape and atoms relaxed, at 0 K", "program": "dft", "known_error": "In our tests of r²SCAN on nine mostly stiff crystals without moments, the gap's dE/d ln V was on average 1.0 eV from the measured one and its dE/dP 7 meV per GPa, though a soft crystal's error per GPa can be many times that, and those tests say nothing of a magnet's slopes."}, "notes": ["The remaining notes are on the crystal's structure and ground state.", "r²SCAN binds monovalent Cu in oxides too weakly against divalent Cu and the metal, by about 0.1 eV for each Cu atom in our test against measurement. So it makes Cu₂O unstable against CuO and Cu, though the real one is stable.", "r²SCAN can choose the wrong magnetic order, or give one to a crystal that really has none."], "caution": "Some of these results are doubtful; see the notes after them.", "values": {"gap_slope_with_pressure_meV_per_GPa": 6.4, "gap_slope_with_log_volume_eV": -0.6, "least_direct_gap_slope_with_log_volume_eV": -1.51, "log_moment_slope_with_log_volume": 0.52, "hydrostatic_bulk_modulus_GPa": 94.2}, "structure": {"cell": {"a": 3.782, "b": 6.406, "c": 6.392, "alpha": 63.68, "beta": 85.61, "gamma": 81.61}, "sites": [["Cu", "2i", 0.2151, 0.3464, 0.2058], ["Ru", "2i", 0.2438, 0.1631, 0.7926], ["O", "2i", 0.189, 0.4054, 0.886], ["O", "2i", 0.2446, 0.9108, 0.146], ["O", "2i", 0.2664, 0.3514, 0.489], ["F", "2i", 0.3354, 0.8726, 0.7289]], "relaxed_in": "r²SCAN", "starting_structure": "a calculated one from the Open Quantum Materials Database"}, "ground_state": {"method": "r²SCAN", "program": "dft", "energy_above_hull_meV_per_atom": 83, "band_gap_eV": 0.48, "magnetic_order": "antiferromagnetic"}, "notes_on_the_results": {"notes": ["With 2% less and more volume (steps of 0.02 in ln V), and the shape and atoms relaxed, in the same magnetic order, the pressure changes by +2.03 and −1.74 GPa, which is a bulk modulus of 94.2 GPa. Each 1% of volume changes a by 0.20%, b by 0.53% and c by 0.18%, and the angles too.", "The r²SCAN gap changes by +13 meV when squeezed and by −11 meV when stretched, so dE/d ln V is −0.60 eV and dE/dP is 6.4 meV per GPa.", "The least direct gap changes by +28 meV when squeezed and by −32 meV when stretched, so its dE/d ln V is −1.51 eV and its dE/dP is 16.0 meV per GPa.", "The integral of the spin density's size, which is 0.49 μB per atom, changes by −1.03% when squeezed and by +1.04% when stretched, so d ln m/d ln V is 0.52.", "A slope of under 1 eV in the volume is within the method's error, so even its sign is unsure.", "The remaining notes are on the crystal's structure and ground state.", "Without a U, the gap in r²SCAN of a compound with moments on an open d shell can be several times too narrow.", "The ground state leaves out spin–orbit coupling, which is strong on Ru, and can change or remove the moments, and with them the order and any gap."]}, "run_times": {"this_property": ["r²SCAN relaxation in a fixed cell, 9 runs (24 atoms, 150 k-points, spin-polarised): from 49 s (2 steps) to 96 s (5 steps) on 16 vCPUs (AMD EPYC), summing to 10 min.", "r²SCAN single point with band energies, 3 runs (24 atoms, 150 k-points, bands at 71 k-points, spin-polarised): 40 to 66 s each on 16 vCPUs, summing to 2.9 min.", "Together these used 3.5 vCPU-hours."]}}